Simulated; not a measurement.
{"formula": "Cd4Te3Se", "space_group": "P-43m", "property": "phonon-limited carrier mobility", "of": {"carriers": "holes"}, "method": {"name": "An attempt at the iterated Boltzmann equation with all phonons and electron–phonon matrix elements in PBEsol at the structure given, dipoles and quadrupoles included, on bands that our own script fitted to HSE06's, with spin–orbit coupling in the bands but not in the permittivities", "program": "ABINIT 10.8.3, and our DFT code for HSE06's bands"}, "notes": ["The mobility is the ordered model's. Order can split the bands' edges, and scattering by disorder is left out, so the disordered alloy's may be several times lower.", "The remaining notes are on the crystal's structure and ground state.", "Without spin–orbit coupling, a narrow gap in r²SCAN+rVV10 of a compound of Sb, Te, Hg or Tl can be too wide as well as too narrow.", "With spin–orbit coupling a gap in r²SCAN+rVV10 is usually too narrow, so it needn't be nearer the real one than the gap without."], "caution": "Some of these results are doubtful; see the notes after them.", "values": {"drift_mobility_300K_cm2_per_V_s": null}, "structure": {"cell": {"a": 6.414}, "sites": [["Cd", "4e", 0.2409, 0.2409, 0.2409], ["Te", "3c", 0, 0.5, 0.5], ["Se", "1a", 0, 0, 0]], "relaxed_in": "r²SCAN+rVV10", "starting_structure": "an ordered model of a disordered alloy, made by putting other elements into a structure from the Materials Project or the Crystallography Open Database and relaxing it with the learned potential PET-OMat"}, "ground_state": {"method": "r²SCAN+rVV10", "program": "our DFT code", "energy_above_hull_meV_per_atom": 11, "magnetic_order": "none"}, "notes_on_the_results": {"notes": ["No value is given, since with spin–orbit coupling, PBEsol leaves only 0.24 eV between the valence and conduction states at the band edge, and may even have them in the wrong order.", "The run's numbers follow all the same, and may be far off. Its mobility at 300 K came out at 96 cm²/(V s).", "The holes lie in one valley at Γ. The band's next maximum is 0.60 eV further from the gap, in one valley at R.", "Averaged over the holes at 300 K, their conductivity mass is 0.59 mₑ and their density-of-states mass 0.85 mₑ. The mobility and that conductivity mass imply that they lose their momentum every 32 fs.", "With PBEsol's gap widened by 0.93 eV, and without spin–orbit coupling, the electronic permittivity is 6.9 and the static one 10.1. The difference between their inverses, 0.045, and the polar phonons' energy set how strongly those of long wavelength scatter. The highest phonon has 22 meV, though the polar ones that scatter most may lie lower. At shorter wavelengths the scattering keeps more of PBEsol's own screening.", "With a third as many wavevectors for the carriers, the mobility changes by under 2%."], "on_the_method": {"known_error": "It leaves out defects, dopants, polarons and two-phonon scattering, and our tests, in which ten mobilities came out 0.7 to 3.2 times those measured, had no run that failed a check, as this one did."}}, "run_times": {"this_property": ["ABINIT, PBEsol search for band valleys with its ground state (8 atoms, bands with spin–orbit coupling): 29 min on 32 vCPUs (AMD EPYC).", "ABINIT, PBEsol DFPT electron–phonon coupling with its ground state and iterative Boltzmann mobilities (8 atoms, 3×3×3 q-mesh, k-meshes up to 34×34×34 near the band edge, bands with spin–orbit coupling): 8.3 h on 60 vCPUs (Intel Xeon)."]}}